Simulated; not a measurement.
{"formula": "GaGeMoO6", "space_group": "P4_2nm", "property": "phonon spectrum", "method": {"name": "harmonic phonons by finite displacements in r²SCAN+U", "program": "The DFT code for the forces and phonopy 4.13 for the interpolation, with our own scripts for the force constants and sums", "known_error": "In our tests of r²SCAN on magnetic insulators, mostly with a U, the highest optical frequency at Γ, without any longitudinal shift, was typically 1% from the measured one and at worst 35% (17 crystals), and the entropy, which lacks the spins' part, up to 22% too low (4)."}, "notes": ["The force constants are from frozen waves at 6 distinct wavevectors, on a superlattice that is at least 8 Å across.", "The LO–TO splitting is from Born charges and ε∞ found by perturbation theory with PBEsol+U, on the crystal as relaxed in PBEsol+U, with a U of 4.38 eV on Mo, so the longitudinal modes and the highest frequency are less sure than the rest.", "On a superlattice under 10 Å across the displacements may be off by 5% or more, since it has few of the long waves on which they rest.", "The sums over the modes are given whether or not the crystal survives to each temperature, and leave out anharmonicity, thermal expansion and the spins' part.", "An instability between the calculated wavevectors could be missed, as could a weak one to a uniform strain.", "The Debye temperature is that of a Debye spectrum with the same mean frequency, and can lie far from the usual one, which rests on the sound waves.", "The dispersion's lines are in the reciprocal axes of the conventional cell, and run from Γ up to the wave that doubles the primitive cell. A point with * is interpolated, which is least sure for the lowest branches, and can make a real mode imaginary. At ζ = 0 the longitudinal modes have their shift for that direction. On a superlattice under 10 Å across, a low mode with * can be off by half or more, as one was in our test of HfVGe.", "The remaining notes are on the crystal's structure and ground state.", "The gap in r²SCAN+U may be too narrow, but a U on Mo or W can also open a gap in a crystal that is really a metal.", "r²SCAN+U can choose the wrong magnetic order, or give one to a crystal that really has none.", "A U can give moments to a compound with one d electron that really has none, as it does the metal SrVO₃, and VO₂, whose ions really pair."], "structure": {"cell": {"a": 4.493, "c": 9.019}, "sites": [["Ga", "2a", 0, 0, 0], ["Ge", "2a", 0, 0, 0.3344], ["Mo", "2a", 0, 0, 0.6669], ["O", "4c", 0.1924, 0.1924, 0.4959], ["O", "4c", 0.1955, 0.1955, 0.1739], ["O", "4c", 0.203, 0.203, 0.8348]], "relaxed_in": "r²SCAN+U (U = 2.7 eV on Mo)", "starting_structure": "a calculated one from the Alexandria database"}, "values": {"has_imaginary_modes": false, "highest_frequency_cm-1": 841, "optical_frequencies_at_gamma_cm-1": [120, 120, 147, 147, 162, 174, 234, 234, 241, 261, 261, 282, 282, 284, 285, 292, 292, 322, 322, 325, 325, 340, 340, 346, 389, 409, 426, 459, 459, 461, 494, 494, 517, 517, 521, 533, 533, 548, 566, 598, 619, 619, 639, 639, 652, 665, 677, 729, 734, 810, 834], "frequencies_at_zone_boundary_cm-1": {"Z": [79, 79, 81, 81, 159, 159, 168, 168, 191, 191, 216, 216, 230, 230, 245, 245, 309, 309, 310, 310, 332, 332, 342, 342, 346, 346, 353, 353, 449, 449, 455, 455, 486, 486, 517, 517, 529, 529, 541, 541, 581, 581, 617, 617, 639, 639, 660, 660, 686, 686, 748, 748, 825, 825], "M": [95, 95, 128, 128, 141, 141, 154, 154, 215, 215, 240, 240, 275, 275, 304, 304, 310, 310, 310, 310, 325, 325, 333, 333, 348, 348, 359, 359, 407, 407, 448, 448, 452, 452, 485, 485, 512, 512, 528, 528, 545, 545, 557, 557, 630, 630, 647, 647, 728, 728, 766, 766, 825, 825], "A": [100, 100, 116, 116, 158, 158, 197, 211, 222, 226, 238, 238, 251, 251, 254, 254, 282, 282, 308, 312, 322, 336, 337, 353, 358, 364, 381, 381, 414, 414, 448, 448, 449, 458, 485, 485, 500, 501, 522, 522, 524, 558, 573, 573, 628, 628, 647, 647, 722, 723, 768, 770, 822, 827], "X": [133, 133, 161, 161, 171, 171, 189, 189, 193, 193, 202, 202, 242, 242, 279, 279, 295, 295, 302, 302, 327, 327, 338, 338, 355, 355, 367, 367, 414, 414, 429, 429, 479, 479, 502, 502, 519, 519, 526, 526, 566, 566, 610, 610, 645, 645, 676, 676, 710, 710, 774, 774, 817, 817], "R": [140, 140, 162, 162, 172, 172, 184, 184, 196, 196, 213, 213, 259, 259, 273, 273, 278, 278, 297, 297, 312, 312, 325, 325, 357, 357, 389, 389, 411, 411, 440, 440, 469, 469, 501, 501, 506, 506, 534, 534, 562, 562, 624, 624, 641, 641, 683, 683, 696, 696, 794, 794, 799, 799]}, "dispersion_cm-1": {"(ζ, 0, 0)": {"ζ = 0": [0, 0, 0, 120, 123, 147, 147, 162, 174, 234, 241, 245, 261, 278, 282, 284, 285, 292, 292, 310, 322, 324, 325, 340, 340, 346, 389, 409, 413, 426, 459, 461, 462, 494, 517, 517, 521, 521, 533, 548, 556, 566, 598, 619, 639, 639, 652, 665, 677, 729, 734, 779, 810, 834], "ζ = 1/4*": [80, 105, 133, 138, 139, 144, 159, 166, 193, 218, 222, 235, 237, 262, 278, 283, 299, 302, 304, 311, 322, 324, 333, 334, 341, 355, 371, 394, 415, 429, 440, 449, 474, 484, 499, 510, 513, 518, 523, 549, 563, 573, 599, 607, 645, 646, 649, 680, 707, 723, 733, 793, 803, 830], "ζ = 1/2": [133, 133, 161, 161, 171, 171, 189, 189, 193, 193, 202, 202, 242, 242, 279, 279, 295, 295, 302, 302, 327, 327, 338, 338, 355, 355, 367, 367, 414, 414, 429, 429, 479, 479, 502, 502, 519, 519, 526, 526, 566, 566, 610, 610, 645, 645, 676, 676, 710, 710, 774, 774, 817, 817]}, "(ζ, ζ, 0)": {"ζ = 0": [0, 0, 0, 120, 123, 147, 147, 162, 174, 234, 241, 245, 261, 278, 282, 284, 285, 292, 292, 310, 322, 324, 325, 340, 340, 346, 389, 409, 413, 426, 459, 461, 462, 494, 517, 517, 521, 521, 533, 548, 556, 566, 598, 619, 639, 639, 652, 665, 677, 729, 734, 779, 810, 834], "ζ = 1/4*": [84, 104, 129, 148, 155, 160, 171, 186, 201, 206, 221, 236, 240, 244, 277, 290, 297, 305, 306, 313, 324, 326, 332, 342, 342, 359, 362, 390, 399, 417, 436, 454, 466, 478, 494, 498, 503, 521, 538, 543, 552, 570, 581, 620, 624, 636, 641, 676, 704, 732, 751, 780, 807, 840], "ζ = 1/2": [95, 95, 128, 128, 141, 141, 154, 154, 215, 215, 240, 240, 275, 275, 304, 304, 310, 310, 310, 310, 325, 325, 333, 333, 348, 348, 359, 359, 407, 407, 448, 448, 452, 452, 485, 485, 512, 512, 528, 528, 545, 545, 557, 557, 630, 630, 647, 647, 728, 728, 766, 766, 825, 825]}, "(0, 0, ζ)": {"ζ = 0": [0, 0, 0, 120, 120, 147, 147, 162, 174, 234, 234, 241, 261, 261, 282, 282, 284, 285, 292, 296, 322, 322, 325, 325, 340, 340, 347, 389, 426, 459, 459, 461, 494, 494, 517, 517, 521, 533, 533, 537, 566, 598, 619, 619, 639, 639, 651, 665, 677, 688, 734, 755, 811, 834], "ζ = 1/4*": [43, 43, 82, 107, 107, 157, 157, 170, 190, 220, 228, 228, 231, 248, 248, 272, 298, 298, 308, 315, 315, 330, 330, 330, 343, 343, 355, 373, 436, 457, 457, 458, 490, 490, 517, 517, 523, 534, 537, 537, 571, 592, 618, 618, 639, 639, 653, 665, 678, 689, 740, 753, 816, 832], "ζ = 1/2": [79, 79, 81, 81, 159, 159, 168, 168, 191, 191, 216, 216, 230, 230, 245, 245, 309, 309, 310, 310, 332, 332, 342, 342, 346, 346, 353, 353, 449, 449, 455, 455, 486, 486, 517, 517, 529, 529, 541, 541, 581, 581, 617, 617, 639, 639, 660, 660, 686, 686, 748, 748, 825, 825]}}, "density_of_states": {"bin_width_cm-1": 50, "percent_of_modes": [0, 1, 6, 9, 9, 8, 13, 6, 6, 7, 9, 5, 6, 3, 4, 4, 3]}, "mean_frequency_cm-1": 413, "mean_frequency_by_element_cm-1": {"Ga": 228, "Ge": 269, "Mo": 267, "O": 493}, "debye_temperature_of_the_mean_frequency_K": 793, "widest_gap_cm-1": 0, "zero_point_energy_meV_per_atom": 76.9, "vibrational_free_energy_meV_per_atom": {"50 K": 77, "100 K": 76, "200 K": 70, "298 K": 58, "600 K": -14, "1000 K": -164}, "vibrational_entropy_J_per_K_mol_atoms": {"50 K": 0.4, "100 K": 2.6, "200 K": 9.0, "298 K": 15.3, "600 K": 29.7, "1000 K": 41.7}, "isochoric_heat_capacity_J_per_K_mol_atoms": {"50 K": 1.4, "100 K": 5.6, "200 K": 13.3, "298 K": 17.8, "600 K": 22.7, "1000 K": 24.1}, "isochoric_specific_heat_at_298_K_J_per_g_K": 0.48, "mean_on_site_force_constant_N_per_m": {"Ga": 257, "Ge": 377, "Mo": 527, "O": 258}, "rms_displacement_along_one_axis_at_298_K_Å": {"Ga": 0.059, "Ge": 0.054, "Mo": 0.05, "O": 0.065}, "rms_displacement_along_one_axis_at_0_K_Å": {"Ga": 0.035, "Ge": 0.033, "Mo": 0.03, "O": 0.051}, "rms_displacement_by_axis_at_298_K_Å": {"Ga": {"c": 0.054, "perpendicular to c": 0.062}, "Ge": {"c": 0.05, "perpendicular to c": 0.055}, "Mo": {"c": 0.047, "perpendicular to c": 0.052}, "O": {"c": 0.06, "perpendicular to c": 0.068}}}, "ground_state": {"method": "r²SCAN+U", "program": "dft", "energy_above_hull_meV_per_atom": 6, "magnetic_order": "antiferromagnetic"}, "notes_on_the_results": {"notes": ["The optical frequencies at Γ are without the shift of the longitudinal modes, which takes none above the highest.", "The zone's boundary is listed only where a wave doubles the cell. The softest mode there has 33% of its kinetic energy on Mo, 24% on Ge, 22% on Ga and 21% on O, and moves the atoms mostly perpendicular to c.", "The spectrum has no gap wider than 6 cm⁻¹.", "The forces are those of its calculated antiferromagnetic order at 0 K."]}, "run_times": {"this_property": ["r²SCAN+U single point (18 atoms, 128 k-points, spin-polarised): 58 s on 4 vCPUs (AMD EPYC).", "r²SCAN+U single point, 73 runs (spin-polarised): from 18 s (18 atoms, 128 k-points) to 73 s (36 atoms, 64 k-points) on 16 vCPUs (AMD EPYC), summing to 52 min.", "PBEsol+U single point, 5 runs (18 atoms, spin-polarised): from 10 s (75 k-points) to 30 s (196 k-points) on 4 vCPUs (AMD EPYC), summing to 80 s.", "PBEsol+U search for the lowest filling of the orbitals, 2 runs (18 atoms, 16 k-points, spin-polarised, light settings): 9 to 37 s each on 4 vCPUs (AMD EPYC).", "PBEsol+U relaxation (18 atoms, 75 k-points, spin-polarised, 6 steps): 16 s on 16 vCPUs (AMD EPYC).", "PBEsol+U single point with band energies, 3 runs (18 atoms, 196 k-points, spin-polarised): from 16 s (bands at 26 k-points) to 28 s (bands at 88 k-points) on 16 vCPUs (AMD EPYC), summing to 62 s.", "PBEsol+U DFPT permittivity and Born charges with their ground state (18 atoms, 72 k-points, further k-points of its own for the field's response, spin-polarised): 48 s on 16 vCPUs (AMD EPYC).", "phonopy, phonon spectrum and thermal properties from given force constants (18 atoms): 3 s on 4 vCPUs (AMD EPYC).", "phonopy, phonon density of states from given force constants (18 atoms): 2 s on 4 vCPUs (AMD EPYC).", "phonopy, phonon dispersion from given force constants (18 atoms): 2 s on 4 vCPUs (AMD EPYC).", "Together these used 15 vCPU-hours."]}}